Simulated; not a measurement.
{"formula": "Rh7Pt3", "space_group": "C2/m", "property": "electric field gradients and quadrupole couplings", "method": {"name": "r²SCAN", "program": "dft", "known_error": "These runs use's own PAW data, which differ from the ground state's."}, "notes": ["The gradients are for atoms at rest. Vzz is the tensor's principal value of largest size. A site's number counts its element's sites in the structure's order.", "Spin–orbit coupling is left out, which can move the gradients at and beside Pt. In our tests it moved some heavy elements' by next to nothing, and Bi's in Bi₂Se₃ by over half."], "caution": "Some of these results are doubtful; see the notes after them.", "values": {"sites": {"Rh1": {"Vzz_1e21_V_per_m2": 0.3, "asymmetry": 0.74}, "Rh2": {"Vzz_1e21_V_per_m2": -0.43, "asymmetry": 0.4}, "Rh3": {"Vzz_1e21_V_per_m2": 0.54, "asymmetry": 0.45}, "Rh4": {"Vzz_1e21_V_per_m2": 0.39, "asymmetry": 0.18}, "Pt1": {"Vzz_1e21_V_per_m2": 0.67, "asymmetry": 0.31, "Vzz_axis": "at 69° to its shortest bond (to Rh)"}, "Pt2": {"Vzz_1e21_V_per_m2": -0.26, "asymmetry": 0.39, "Vzz_axis": "at 36° to its shortest bond (to Rh)"}}}, "structure": {"cell": {"a": 13.858, "b": 3.84, "c": 5.434, "beta": 101.31}, "sites": [["Rh", "2a", 0, 0, 0], ["Rh", "4i", 0.2004, 0, 0.5986], ["Rh", "4i", 0.3997, 0, 0.6988], ["Rh", "4i", 0.4014, 0, 0.2008], ["Pt", "2c", 0, 0, 0.5], ["Pt", "4i", 0.1985, 0, 0.101]], "relaxed_in": "r²SCAN", "starting_structure": "a calculated one from the Alexandria database"}, "ground_state": {"method": "r²SCAN", "program": "dft", "energy_above_hull_meV_per_atom": 3, "magnetic_order": "none"}, "notes_on_the_results": {"notes": ["At Pt1, a coarser mesh of k-points changes the gradient by 11%.", "At Pt2, a coarser mesh of k-points changes the gradient by 13%.", "By Löwdin's projections in the DFT code, Pt1's d orbitals hold 8.81 electrons, and dxy + dx²−y² − (dxz + dyz)/2 − dz² is +0.01, with z along the axis of Vzz; Pt2's d orbitals hold 8.84 electrons, and dxy + dx²−y² − (dxz + dyz)/2 − dz² is 0.00, with z along the axis of Vzz. These counts move charge from anions to cations, so they compare only between sites with like neighbours, and to about 0.03 electron. A positive imbalance makes Vzz more positive, but uneven p orbitals, which aren't counted, often outweigh it.", "The gradient at Pt1 and Pt2 is what is left of large parts that cancel.", "At Rh1, Rh2, Rh3 and Rh4, a coarser mesh of k-points may change the gradient by up to a quarter, or by 0.04 × 10²¹ V/m² where it is small.", "We haven't compared a gradient at Pt1 and Pt2 with measurement, so the known error doesn't cover it."]}, "run_times": {"this_property": ["r²SCAN single point with electric field gradients (10 atoms, 3,240 k-points): 55 s on 16 vCPUs (Intel Xeon).", "r²SCAN single point with electric field gradients on a coarser k-mesh as a check (10 atoms, 1,440 k-points): 47 s on 16 vCPUs (Intel Xeon).", "r²SCAN single point (10 atoms, 675 k-points): 21 s on 16 vCPUs (AMD EPYC).", "Together these used 33 vCPU-minutes."]}}